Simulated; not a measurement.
{"series": "Knocking Mo, kicked with all its shared ligands, off bare Mo(100), along the normal, after a modification (added F)", "what_changes": "the coverage, and with it the site", "about": "These values are gathered from the members' own records, and the series may have further members that aren't given here. A pair of members is compared in the methods that have both. The methods disagree on it if two put it in opposite orders, each by more than any stated margin, and it's otherwise too close to tell if one is within that margin. Signs are counted likewise. A percentage is null where the mean size is within the margin. Agreement between methods doesn't show that they're right.", "quantities": [{"quantity": "the least kick that takes it off, in eV", "methods_and_checks": ["Molecular dynamics in r²SCAN in VASP, on few k-points, with each threshold found to within 3%. Where surfaces are compared, each has one site, chosen for its few bonds to the host, and beside a foreign atom if any is. It needn't be the easiest site. A group's atoms all get the same velocity, and the threshold for a recoil of just one of them could be quite different. A sample was searched again in other functionals. Three thresholds in r²SCAN were checked against electron-beam damage. A threshold's largest part is the energy to free an atom, which was checked by 24 elements' cohesive energies, without zero-point or spin–orbit terms. In r²SCAN those are a mean of 0.36 eV (6%) off, and the differences between elements 0.51 eV (25%), of which 94% have the right sign. The three thresholds meet the marks that were set beforehand, but those differences miss theirs, of 20%, so a comparison between elemental solids is rough."], "members": [{"member": "6 in the cell, or 7.6 per nm²: MoF₂ from atom 33, with 11 bonds to Mo", "note": "MoF leaves.", "r²SCAN": 8.64}, {"member": "8 in the cell, or 10.1 per nm²: MoF₂ from atom 32, with 11 bonds to Mo", "note": "Its own record lists doubts.", "r²SCAN": 7.99}, {"member": "12 in the cell, or 15.2 per nm²: MoF₃ from atom 32, with 12 bonds to Mo", "note": "Its own record lists doubts.", "r²SCAN": 7.13}]}, {"quantity": "the frozen removal energy, in eV", "methods_and_checks": ["In VASP, on few k-points. The energy to take the kicked atoms far away with every atom frozen, theirs and the slab's, as single points on the r²SCAN structure. The slab and the free atoms are each neutral, and each the lowest that a few starting spins led to. The other methods start from r²SCAN's electronic states, and only rVV10 has long-range dispersion. Nothing relaxes, so it's more than a desorption energy. It can't be measured."], "members": [{"member": "6 in the cell, or 7.6 per nm²: MoF₂ from atom 33, with 11 bonds to Mo", "r²SCAN": 8.78, "r²SCAN+rVV10": 9.3, "PBEsol": 9.91, "RPBE": 7.58}, {"member": "8 in the cell, or 10.1 per nm²: MoF₂ from atom 32, with 11 bonds to Mo", "note": "Its own record lists doubts.", "r²SCAN": 8.04, "r²SCAN+rVV10": 8.6, "PBEsol": 9.21, "RPBE": 6.89}, {"member": "12 in the cell, or 15.2 per nm²: MoF₃ from atom 32, with 12 bonds to Mo", "note": "Its own record lists doubts.", "r²SCAN": 8.5, "r²SCAN+rVV10": 9.2, "PBEsol": 9.49, "RPBE": 6.62}], "agreement": {"margin": 0.1, "all methods": {"on_each_member's_sign": {"agree": 3, "disagree": 0}, "on_each_pair's_order": {"agree": 1, "disagree": 1, "too_close_to_tell": 1}}, "r²SCAN+rVV10 against r²SCAN": {"on_each_member's_sign": {"agree": 3, "disagree": 0}, "on_each_pair's_order": {"agree": 2, "disagree": 0, "too_close_to_tell": 1}, "mean_difference": 0.593, "mean_absolute_difference_as_percent_of_the_mean_size": 7.0, "mean_absolute_difference_in_changes_between_members_as_percent_of_their_mean_size": 24.3}, "PBEsol against r²SCAN": {"on_each_member's_sign": {"agree": 3, "disagree": 0}, "on_each_pair's_order": {"agree": 3, "disagree": 0}, "mean_difference": 1.1, "mean_absolute_difference_as_percent_of_the_mean_size": 13.0, "mean_absolute_difference_in_changes_between_members_as_percent_of_their_mean_size": 24.3}, "RPBE against r²SCAN": {"on_each_member's_sign": {"agree": 3, "disagree": 0}, "on_each_pair's_order": {"agree": 2, "disagree": 1}, "mean_difference": -1.41, "mean_absolute_difference_as_percent_of_the_mean_size": 16.7, "mean_absolute_difference_in_changes_between_members_as_percent_of_their_mean_size": 98.6}}}]}